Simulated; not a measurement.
{"formula": "Ba3LaTa3O12", "space_group": "R3m", "property": "band gap under pressure", "method": {"name": "r²SCAN, from cells of slightly less and more volume with the shape and atoms relaxed, at 0 K", "program": "dft", "known_error": "In our tests of r²SCAN on nine mostly stiff crystals without moments, the gap's dE/d ln V was on average 1.0 eV from the measured one and its dE/dP 7 meV per GPa, though a soft crystal's error per GPa can be many times that."}, "notes": ["The slopes leave out spin–orbit coupling, which can change them.", "The remaining notes are on the crystal's structure and ground state.", "In a wide-gap oxide of Ti, V, Nb, Ta, Mo or W, the gap in r²SCAN is typically 0 to 15% below the measured edge of absorption, by our tests."], "caution": "Some of these results are doubtful; see the notes after them.", "values": {"gap_slope_with_pressure_meV_per_GPa": null, "gap_slope_with_log_volume_eV": null, "least_direct_gap_slope_with_log_volume_eV": -1.3, "hydrostatic_bulk_modulus_GPa": 135}, "structure": {"cell": {"a": 5.751, "c": 27.678}, "sites": [["Ba", "3a", 0, 0, 0], ["Ba", "3a", 0, 0, 0.1546], ["Ba", "3a", 0, 0, 0.5776], ["La", "3a", 0, 0, 0.722], ["Ta", "3a", 0, 0, 0.2901], ["Ta", "3a", 0, 0, 0.4434], ["Ta", "3a", 0, 0, 0.8664], ["O", "9b", 0.1662, 0.8338, 0.3241], ["O", "9b", 0.1656, 0.8344, 0.9091], ["O", "9b", 0.1685, 0.8315, 0.078], ["O", "9b", 0.1689, 0.8311, 0.4934]], "relaxed_in": "r²SCAN", "starting_structure": "a calculated one from the Materials Project"}, "ground_state": {"method": "r²SCAN", "program": "dft", "energy_above_hull_meV_per_atom": 42, "band_gap_eV": 3.8, "band_gap_with_spin_orbit_eV": 3.7, "magnetic_order": "none"}, "notes_on_the_results": {"notes": ["With 2% less and more volume (steps of 0.02 in ln V), and the shape and atoms relaxed, the pressure changes by +2.86 and −2.55 GPa, which is a bulk modulus of 135 GPa. Each 1% of volume changes a by 0.29% and c by 0.42%.", "The r²SCAN gap changes by +35 meV when squeezed and by −45 meV when stretched. Those make no single slope, as the bottom of the conduction bands moves to another k-point when squeezed. The squeezed side alone gives a dE/d ln V of −1.73 eV and the stretched side −2.24, and neither counts as a result.", "The least direct gap changes by +23 meV when squeezed and by −29 meV when stretched, so its dE/d ln V is −1.30 eV and its dE/dP is 9.7 meV per GPa.", "A small strain leads to a lower energy, so the structure may be unstable, and these results are for it with its symmetry kept."]}, "run_times": {"this_property": ["r²SCAN relaxation in a fixed cell, 5 runs (19 atoms, 196 k-points): from 11 s (3 steps) to 29 s (7 steps) on 16 vCPUs (AMD EPYC), summing to 1.7 min.", "r²SCAN single point with band energies, 3 runs (19 atoms, 32 k-points, bands at 26 k-points): 18 to 19 s each on 4 vCPUs (AMD EPYC), summing to 55 s.", "Together these used 31 vCPU-minutes."]}}